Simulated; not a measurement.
{"formula": "SiAs2", "space_group": "Pa-3", "property": "the band gap in LAK, TASK, mTASK or HLE17, semilocal stand-ins for a hybrid", "method": {"name": "a meta-GGA made for gaps, starting from the crystal as relaxed in r²SCAN", "program": "VASP 6.6.1", "settings": {"functional": "mTASK"}, "run_in": "mTASK", "in_general": "Each meta-GGA is self-consistent on the ground state's structure and magnetic order, without spin–orbit coupling. Against measured gaps, our mean signed errors for s–p semiconductors and for insulators over 4.5 eV were: TASK +0.1 and −0.5 eV, mTASK +0.4 and +0.5, LAK −0.2 and −2.4, HLE17 −0.3 and −1.7, and r²SCAN −0.6 and −2.5. All were low for oxides with empty d shells, and TASK averaged −0.7 in oxides and fluorides. VASP gives the levels, and our own scripts find the band edges. Any check in GPAW calls Libxc through a wrapper of our own for LAK and HLE17, and makes some of its PAW files afresh."}, "values": {"band_gap_in_mTASK_in_eV": 0, "excess_of_the_least_direct_gap_over_the_band_gap_in_mTASK_in_eV": null}, "structure": {"cell": {"a": 6.055}, "sites": [["Si", "4a", 0, 0, 0], ["As", "8c", 0.3853, 0.3853, 0.3853]], "relaxed_in": "r²SCAN", "starting_structure": "a calculated one from the Materials Project"}, "notes_on_the_results": {"notes": ["Band gap in mTASK, by VASP, on the structure that r²SCAN gave: none, as the valence and conduction bands overlap, by at least 0.38 eV. The valence bands' top is at a point near k = (0.47, 0, 0), and the conduction bands' bottom at R. Here k is in the reciprocal axes of the conventional cell.", "Band gap in r²SCAN itself, by our DFT code in the ground state: none, so it is a metal."]}, "run_times": {"this_calculation": ["VASP, mTASK ground state and band-edge search (12 atoms, 5×5×5 k-mesh): 3.5 min on 16 vCPUs (AMD EPYC)."]}}